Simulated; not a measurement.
{"formula": "LaCdTl", "space_group": "P6_3/mmc", "property": "relaxed structure and formation energy", "method": {"name": "r²SCAN", "program": "our DFT code", "known_error": "On alloys and other crystals with few anions or none in our tests, it missed measured formation enthalpies by 0.05 eV per atom and volumes by 1.5% on average. Its competing phases and elements may have used one too. Put on one zero, their energies agreed within 0.13 meV per atom in nine of ten, but about one magnetic run in fifty ended in another state."}, "notes": ["A learned potential took the relaxation's first steps, and DFT finished it. No distortion of lower symmetry was looked for, except any that an order of spins or orbitals brings, so the crystal may be unstable against one.", "The values with spin–orbit coupling rest on a further run, with no atom moved and the spins started along c. All the others leave it out. In our tests on six compounds, our DFT code and VASP differed by 0.01 eV per atom on average in the coupling's effect on the formation energy.", "The hull is built from a list of measured and predicted phases of these elements, in the same method. Most of those were relaxed by a learned potential and then loosely by DFT, which in a few left the potential's cell as it was.", "Without spin–orbit coupling, which lowers free atoms of Tl, Pb, Bi and Po, the cohesive energy is too high.", "The states at the Fermi level are averaged over about 0.1 eV.", "The formation energy is relative to double hcp La, hcp Cd and hcp Tl.", "A real form can lie above another if it is made at high pressure or temperature. DFT can also misrank two forms, as r²SCAN puts rutile above anatase, and hcp Co above bcc."], "caution": "Some of these results are doubtful; see the notes after them.", "values": {"formation_energy_eV_per_atom": -0.468, "energy_above_hull_meV_per_atom": 57, "cohesive_energy_eV_per_atom": 2.83, "band_gap_eV": 0.0, "states_at_fermi_level_per_eV_per_atom": 0.49, "unenhanced_sommerfeld_coefficient_mJ_per_K2_per_mol_of_atoms": 1.15, "density_g_per_cm3": 8.91, "volume_Å3_per_atom": 28.32, "magnetic_order": "ferromagnetic", "kind_of_order_is_decided_in_this_method": true, "net_moment_μB_per_formula_unit": 0.3, "formation_energy_with_spin_orbit_eV_per_atom": -0.503, "band_gap_with_spin_orbit_eV": 0.0, "dimensions_of_bonding": 3, "is_polar": false, "nearest_neighbours_Å": {"Cd–Tl": 2.89, "La–Cd": 3.49}, "neighbours": {"La": "6 Cd at 3.49 Å, 6 Tl at 3.49 Å and 2 La at 3.91 Å", "Cd": "3 Tl at 2.89 Å and 6 La at 3.49 Å", "Tl": "3 Cd at 2.89 Å and 6 La at 3.49 Å"}, "lowest_mixture_of_other_formulas": [{"formula": "La3Tl5", "space_group": "Cmcm", "share_of_atoms": 0.533, "formation_energy_eV_per_atom": -0.544, "structure_is_from": "the Materials Project"}, {"formula": "LaCd3", "space_group": "Cmcm", "share_of_atoms": 0.267, "formation_energy_eV_per_atom": -0.378, "structure_is_by_analogy": true}, {"formula": "LaCd2", "space_group": "P6/mmm", "share_of_atoms": 0.2, "formation_energy_eV_per_atom": -0.417, "structure_is_from": "the Materials Project"}], "energy_above_that_mixture_meV_per_atom": 6}, "structure": {"cell": {"a": 5.012, "c": 7.811}, "sites": [["La", "2a", 0, 0, 0], ["Cd", "2c", "1/3", "2/3", 0.25], ["Tl", "2d", "1/3", "2/3", 0.75]], "relaxed_in": "r²SCAN", "before_relaxation": {"source": "a calculated one from the Materials Project", "space_group": "P6_3/mmc", "cell": {"a": 4.999, "c": 7.864}, "sites": [["La", "2a", 0, 0, 0], ["Cd", "2c", "1/3", "2/3", 0.25], ["Tl", "2d", "1/3", "2/3", 0.75]]}}, "notes_on_the_results": {"notes": ["The crystal lies 57 meV per atom above another structure of this formula, one from OQMD in space group P6_3mc. That structure has a formation energy of −0.525 eV per atom and 28.4 Å³ per atom, and is listed with 6 atoms in its primitive cell. On its own mesh of k-points, that structure's gap is zero in r²SCAN.", "The relaxed crystal is itself among the listed phases, one from the Materials Project, and the Materials Project or the COD lists a sample in its space group.", "DFT often gives a metal weak moments that the real one lacks, so this one's may not be real.", "Its states at the Fermi level have no value with spin–orbit coupling, since the ground state and the further runs with it and without it don't all have the same net moment, which may or may not be the coupling's doing."]}, "run_times": {"relaxation_and_ground_state": ["Our DFT code, r²SCAN single point, 10 runs: from 7 s (6 atoms, 75 k-points, spin-polarised) to 27 s (6 atoms, 245 k-points, spin-polarised, light settings) on 4 vCPUs (AMD EPYC), summing to 2.4 min.", "Our DFT code, r²SCAN single point, 2 runs (12 atoms, 120 k-points, spin-polarised, light settings): 9 s each on 16 vCPUs (AMD EPYC).", "Our DFT code, r²SCAN relaxation, 3 runs (6 atoms): from 11 s (320 k-points, spin-polarised, 6 steps) to 15 s (700 k-points, spin-polarised, 5 steps) on 16 vCPUs (AMD EPYC), summing to 38 s.", "Our DFT code, r²SCAN single point with band energies (6 atoms, 700 k-points, bands at 129 k-points, spin-polarised): 12 s on 16 vCPUs (AMD EPYC).", "Our DFT code, r²SCAN single point with density of states (6 atoms, 144 k-points, 1,152-point k-mesh for the density of states, spin-polarised): 21 s on 4 vCPUs (AMD EPYC).", "Our DFT code, r²SCAN+SOC single point with density of states (6 atoms, 144 k-points, 1,152-point k-mesh for the density of states): 67 s on 16 vCPUs (AMD EPYC).", "Together these used 47 vCPU-minutes."]}}